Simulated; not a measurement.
{"series": "The superlattice extrinsic stacking fault on (1 1 1), with a shift of 1/6[1 1 -2] on each of two neighbouring planes in L1₀ crystals", "what_changes": "the crystal", "about": "These values are gathered from the members' own records, and the series may have further members that aren't given here. A pair of members is compared in the methods that have both. The methods disagree on it if two put it in opposite orders, each by more than any stated margin, and it's otherwise too close to tell if one is within that margin. Signs are counted likewise. A percentage is null where the mean size is within the margin. Agreement between methods doesn't show that they're right.", "quantities": [{"quantity": "the fault's energy, in mJ/m²", "methods_and_checks": [{"for": ["TiAl"], "about": "r²SCAN relaxed a member in the DFT code, with plane waves and PAW, and any other functional is a single point on that structure, scaled to its own volume but for HSE06 and TASK. This method missed its check against measurements. On 15 faults in eight ordered metals the median error was 41% (57 mJ/m²), 13 were too high, seven of them twofold or more, and only 52 of 75 pairs were in the right order."}, {"for": ["FeNi", "FePd", "FePt", "CoPt"], "about": "This method missed its check against measurements. On 15 faults in eight ordered metals the median error was 41% (57 mJ/m²), 13 were too high, seven of them twofold or more, and only 52 of 75 pairs were in the right order."}], "members": [{"member": "TiAl", "note": "For 1 of the structures r²SCAN's search found a state with moments on most atoms of an element, of up to 0.6 μB, and up to 2.9 meV an atom lower. The host isn't a magnet, so that was taken as the functional's error, and the state without spin is given.", "r2SCAN": 182.0, "PBEsol": 145.0, "RPBE": 152.0, "LDA": 145.0}, {"member": "FeNi"}, {"member": "FePd"}, {"member": "FePt"}, {"member": "CoPt"}]}]}